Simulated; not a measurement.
{"formula": "CsCaCl3", "space_group": "Pm-3m", "property": "relaxed structure and ground state", "method": {"name": "vdW-DF3-opt2", "program": "VASP 6.6.1", "in_general": "The crystal is relaxed with density functional theory in VASP, a plane-wave PAW code, using vdW-DF3-opt2, a nonlocal van der Waals functional, with spin. DFT starts from a learned potential's guess (PET-MAD or PET-OMat) where that lies near the starting structure, and from the starting structure too where the guess goes far. A few collinear magnetic orders are tried wherever a moment survives, and the relaxation keeps the starting symmetry unless such an order lowers it. All this is at 0 K, for perfectly ordered crystals, without zero-point energy, spin–orbit coupling or a Hubbard U. VASP gives the energies, forces and stresses, and our own optimiser moves the atoms and the cell, with the stress corrected for the finite cutoff."}, "structure": {"cell": {"a": 5.35}, "sites": [["Cs", "1a", 0, 0, 0], ["Ca", "1b", 0.5, 0.5, 0.5], ["Cl", "3c", 0, 0.5, 0.5]], "relaxed_in": "vdW-DF3-opt2", "starting_structure": "the ideal cubic perovskite, at the Materials Project's calculated volume", "before_relaxation": {"space_group": "Pm-3m", "cell": {"a": 5.418}, "sites": [["Cs", "1a", 0, 0, 0], ["Ca", "1b", 0.5, 0.5, 0.5], ["Cl", "3c", 0, 0.5, 0.5]]}}, "values": {"volume_Å3_per_atom": 30.63, "density_g_per_cm3": 3.03, "formation_energy_eV_per_atom": -2.525, "band_gap_eV": 5.35, "least_direct_gap_eV": 5.56, "magnetic_order": "none"}, "notes_on_the_results": {"notes": ["Relaxed CsCaCl₃: space group Pm-3m, 5 atoms in the primitive cell, 30.63 Å³ per atom, 3.03 g/cm³", "Neighbours: Cs has 12 Cl at 3.78 Å [CsCl₁₂ cuboctahedron]. Ca has 6 Cl at 2.68 Å [CaCl₆ octahedron]. Cl has 2 Ca at 2.68 Å (180° apart) and 4 Cs at 3.78 Å.", "Formation energy: −2.525 eV per atom, from bcc Cs (space group Im-3m), fcc Ca (space group Fm-3m) and Cl₂ molecules.", "Magnetism: no moments survive from a start with parallel spins.", "Band gap (vdW-DF3-opt2): 5.35 eV, indirect, from R to Γ. The least direct gap is 5.56 eV, at Γ."]}, "run_times": {"this_calculation": ["The learned potential PET-MAD, first guess at the structure, which DFT may not use (5 atoms): 10 s on 4 vCPUs (AMD EPYC).", "VASP, vdW-DF3-opt2 single point, 2 runs (5 atoms): 26 s (32 k-points, spin-polarised, light settings) and 28 s (128 k-points) on 16 vCPUs (AMD EPYC).", "The learned potential PET-OMat, finite-difference Hessian to precondition DFT's relaxation (5 atoms): 11 s on 4 vCPUs (AMD EPYC).", "VASP, vdW-DF3-opt2 relaxation (5 atoms, 32 k-points, 3 steps): 44 s on 16 vCPUs (Intel Xeon).", "VASP, vdW-DF3-opt2 single point with band energies (5 atoms, 54 k-points, bands at 46 k-points): 39 s on 16 vCPUs (Intel Xeon).", "Together these used 38 vCPU-minutes."]}}